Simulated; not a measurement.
{"formula": "BaCu2GaSe4", "space_group": "I-42m", "property": "plasma frequency and Fermi velocity", "method": {"name": "r²SCAN", "program": "The DFT code and BoltzTraP2 26.3.1", "known_error": "In our tests on 28 metals, its plasma frequencies missed the measured ones by 13% in the median and were mostly too high, most of all in the magnets Fe and FeSn, at 1.7 and 2.6 times the measured."}, "notes": ["BoltzTraP2 interpolated the bands from 114 irreducible k-points. The sums over the Fermi surface are at 300 K, without spin–orbit coupling. The plasma frequency is Drude's, unscreened. All electrons are taken to have one mean free path λ, which isn't calculated. Correlations that make electrons heavier are left out.", "These are the figures of the magnetic order that is given, and can change much with that order."], "caution": "The crystal's structure or ground state is in some doubt; see the notes after the results.", "structure": {"cell": {"a": 6.753, "c": 8.467}, "sites": [["Ba", "2a", 0, 0, 0], ["Cu", "4d", 0, 0.5, 0.25], ["Ga", "2b", 0, 0, 0.5], ["Se", "8i", 0.201, 0.201, 0.3274]], "relaxed_in": "r²SCAN", "starting_structure": "a calculated one from the Alexandria database"}, "values": {"plasma_frequency_eV": 1.83, "rms_fermi_velocity_1e5_m_per_s": 2.47, "resistivity_times_mean_free_path_1e-16_ohm_m2": 39.8, "lowest_plasma_frequency_eV": 1.4, "highest_plasma_frequency_eV": 2.02, "resistivity_times_mean_free_path_along_best_axis_1e-16_ohm_m2": 33.5, "resistivity_times_mean_free_path_along_worst_axis_1e-16_ohm_m2": 63.8, "spin_polarisation_of_current_percent": -15}, "ground_state": {"method": "r²SCAN", "program": "dft", "energy_above_hull_meV_per_atom": 73, "magnetic_order": "ferromagnetic", "kind_of_order_is_decided_in_this_method": false}, "notes_on_the_results": {"notes": ["The plasma frequency is 2.02 eV in the ab plane and 1.40 along c, with a root mean square of 1.83.", "The resistivity times λ is 33.5 × 10⁻¹⁶ Ω m² in the ab plane and 63.8 along c, with a harmonic mean of 39.8.", "The mean plasma frequency is 1.19 eV for the majority spin and 1.39 eV for the minority spin, which add in squares. In these sums the two spins have 0.27 and 0.23 states per eV and atom, with root-mean-square velocities of 2.20 and 2.76 × 10⁵ m/s. With one relaxation time, the current's spin polarisation is 15%, in favour of the minority spin.", "The remaining notes are on the crystal's structure and ground state.", "The magnetic order is undecided, since the lowest states are too close to rank with confidence. DFT often gives a metal weak moments that the real one lacks, so this one's may not be real."]}, "run_times": {"this_property": ["r²SCAN single point with band energies, 3 runs (8 atoms, 8×8×8 k-mesh, spin-polarised): from 22 s (bands at 46 k-points) to 65 s (bands at 320 k-points) on 16 vCPUs (AMD EPYC), summing to 1.8 min.", "BoltzTraP2, band interpolation and Boltzmann transport, 2 runs (8 atoms): 3 s (6 bands, 46 irreducible k-points) and 3 s (5 bands, 114 irreducible k-points) on 4 vCPUs (AMD EPYC).", "Together these used 29 vCPU-minutes."]}}